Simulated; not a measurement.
{"formula": "GaSiAsS", "space_group": "P3m1", "property": "Bader charges", "method": {"name": "r²SCAN+rVV10, with Bader's analysis of the density", "program": "our DFT code", "known_error": "In our tests on over 100 crystals, our DFT code's and VASP's mean charges of an element differed by 0.01 e in the median, and by about 0.3 e at most, in perchlorates, where our DFT code's match a calculation with all the electrons."}, "notes": ["A Bader charge is not an oxidation state: in a salt it's usually smaller, and in an alloy it also counts how the atoms share the space.", "Our own script averages the atoms' charges, and gives any maximum of the density on a bond between two like atoms of a non-metal or metalloid to those atoms.", "The remaining notes are on the crystal's structure and ground state.", "The gap in r²SCAN+rVV10 is typically 20 to 30% too narrow, by our tests."], "values": {"mean_charges_e": {"Ga": 0.93, "Si": 0.88, "As": -0.92, "S": -0.89}, "mean_basin_volumes_Å3": {"Ga": 15.0, "Si": 15.9, "As": 30.4, "S": 28.4}}, "structure": {"cell": {"a": 3.645, "c": 7.796}, "sites": [["Ga", "1a", 0, 0, 0], ["Si", "1a", 0, 0, 0.306], ["As", "1b", "1/3", "2/3", 0.4453], ["S", "1c", "2/3", "1/3", 0.8679]], "relaxed_in": "r²SCAN+rVV10", "starting_structure": "a calculated one from the Alexandria database"}, "ground_state": {"method": "r²SCAN+rVV10", "program": "our DFT code", "energy_above_hull_meV_per_atom": 82, "magnetic_order": "none"}, "run_times": {"this_property": ["Our DFT code, r²SCAN+rVV10 single point with Bader charges (4 atoms, 500 k-points): 11 s on 4 vCPUs (AMD EPYC)."]}}